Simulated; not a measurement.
{"formula": "TlSr2LaS4", "space_group": "P2/m", "property": "effective masses", "method": {"name": "r²SCAN+rVV10 without spin–orbit coupling or phonons, as the bare bands' conductivity masses, averaged over each edge's carriers at 300 K", "program": "The DFT code and BoltzTraP2 26.3.1", "known_error": "In our tests against HSE06 with spin–orbit coupling, r²SCAN's mean masses were 8% off for the electrons of 12 semiconductors and 13% off for the holes of nine, which were mostly too light."}, "notes": ["A carrier's mass is the harmonic mean over directions.", "The distance to the next band is the least at one k-point, among the states within 0.1 eV of the edge.", "Coordinates of k are in the reciprocal axes of the conventional cell.", "The remaining notes are on the crystal's structure and ground state.", "Without spin–orbit coupling, a narrow gap in r²SCAN+rVV10 of a compound of Sb, Te, Hg or Tl can be too wide as well as too narrow."], "values": {"electron_mass_mₑ": 0.59, "electron_masses_by_direction_mₑ": {"along [101]": 0.4, "along b": 0.41, "along [10−1]": 5.5}, "electron_density_of_states_mass_mₑ": 0.91, "effective_density_of_conduction_states_at_300_K_per_cm3": 2.2e+19, "conduction_bottom_at": "Γ", "distance_to_the_next_conduction_band_eV": 1.3, "hole_mass_mₑ": 0.52, "hole_masses_by_direction_mₑ": {"at 19° from the normal to the ab plane": 0.34, "along b": 0.52, "at 19° from a": 1.2}, "hole_density_of_states_mass_mₑ": 0.56, "effective_density_of_valence_states_at_300_K_per_cm3": 1.1e+19, "valence_top_at": "zone-boundary point k = (0, 0, 0.5)", "distance_to_the_next_valence_band_eV": 1.2}, "structure": {"cell": {"a": 7.288, "b": 4.278, "c": 7.503, "beta": 108.72}, "sites": [["Tl", "1a", 0, 0, 0], ["Sr", "1e", 0.5, 0.5, 0], ["Sr", "1g", 0.5, 0, 0.5], ["La", "1f", 0, 0.5, 0.5], ["S", "2m", 0.2464, 0, 0.7341], ["S", "2n", 0.2567, 0.5, 0.2754]], "relaxed_in": "r²SCAN+rVV10", "starting_structure": "a calculated one from the Alexandria database"}, "ground_state": {"method": "r²SCAN+rVV10", "program": "dft", "energy_above_hull_meV_per_atom": 74, "magnetic_order": "none"}, "run_times": {"this_property": ["r²SCAN+rVV10 single point with band energies, 5 runs (8 atoms, 96 k-points): from 9 s (bands at 255 k-points) to 12 s (bands at 320 k-points) on 16 vCPUs (Intel Xeon), summing to 53 s.", "r²SCAN+rVV10 single point with band energies (8 atoms, 96 k-points, bands at 20 k-points): 19 s on 4 vCPUs (Intel Xeon).", "BoltzTraP2, band interpolation and Boltzmann transport (8 atoms, 2 bands, 568 irreducible k-points): 34 s on 4 vCPUs (AMD EPYC).", "Together these used 18 vCPU-minutes."]}}